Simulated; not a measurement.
{"formula": "Ca2CrNbO6", "space_group": "P2_1/c", "property": "core-level binding energy in X-ray photoemission", "of": {"line": "Nb 3d5/2"}, "method": {"name": "HSE06 without the valence electrons' spin–orbit coupling, with a core electron taken out of one atom in a supercell of 80 atoms, and the valence electrons relaxed (ΔSCF)", "program": "dft", "known_error": "In our tests without moments, this calculation in HSE06 put 15 measured lines of elements past Ti too low by 0.4 to 2.8 eV, so only differences between one element's crystals should be set against measurements."}, "notes": ["The spins were started in the crystal's antiferromagnetic order, but without its U.", "Counted from the valence band's top, an energy tells as much of that top as of the atom's charge, and a spectrum that is counted from the Fermi level would lie higher.", "The energies are the calculation's own, with no measured line to set their scale. In the supercell, the DFT code's search for a lower state of the electrons was off. Satellites, vibrations and surfaces are left out.", "The remaining notes are on the crystal's structure and ground state.", "In our tests on oxides, the gap in r²SCAN with a U missed measured ones by 0.5 eV on average, and was about as often too wide as too narrow.", "r²SCAN+U can choose the wrong magnetic order, or give one to a crystal that really has none."], "structure": {"cell": {"a": 5.403, "b": 5.518, "c": 9.39, "beta": 124.93}, "sites": [["Ca", "4e", 0.2382, 0.0462, 0.7486], ["Cr", "2a", 0, 0, 0], ["Nb", "2d", 0.5, 0, 0.5], ["O", "4e", 0.1634, 0.2069, 0.4573], ["O", "4e", 0.2494, 0.7084, 0.4551], ["O", "4e", 0.3339, 0.0234, 0.25]], "relaxed_in": "r²SCAN+U (U = 1 eV on Cr)", "starting_structure": "a calculated one from the Open Quantum Materials Database"}, "values": {"binding_energy_from_the_valence_band_top_eV": 203.72, "counted_from": "the valence band's top"}, "ground_state": {"method": "r²SCAN+U", "program": "dft", "energy_above_hull_meV_per_atom": 0, "magnetic_order": "antiferromagnetic"}, "notes_on_the_results": {"notes": ["The same calculation in plain r²SCAN gives 205.79 eV. Part of that difference is the core's own, and alike in all of the element's crystals.", "The hole leaves the supercell charged. The DFT code adds 0.38 eV for its periodic images, with the electrons' permittivity of 5.6 to 5.7 that it gives in PBEsol+U."]}, "run_times": {"this_property": ["HSE06 single point (20 atoms, 24 k-points, spin-polarised): 39 s on 16 vCPUs (AMD EPYC).", "PBEsol+U DFPT permittivity and Born charges with their ground state (20 atoms, 90 k-points, further k-points of its own for the field's response, spin-polarised): 1.9 min on 16 vCPUs (AMD EPYC).", "pydefect, image-charge correction: 2 s on 4 vCPUs (AMD EPYC).", "HSE06 ΔSCF core-level binding energy from a ground state and a core-hole run (80 atoms, 6 k-points, spin-polarised): 25 min on 32 vCPUs (AMD EPYC).", "r²SCAN+U single point (20 atoms, 24 k-points, spin-polarised): 18 s on 4 vCPUs (AMD EPYC).", "r²SCAN single point (20 atoms, 24 k-points, spin-polarised): 17 s on 4 vCPUs (AMD EPYC).", "r²SCAN ΔSCF core-level binding energy from a ground state and a core-hole run (80 atoms, 6 k-points, spin-polarised): 2.1 min on 16 vCPUs (AMD EPYC).", "Together these used 15 vCPU-hours."]}}